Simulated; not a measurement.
{"title": "CH₂F₂ breaking its C–F bond, on bare monoclinic ZrO₂(001)", "sort": "an etchant's dissociation", "process": "chemical etching, by neutral molecules or atoms in a vacuum, with no ions, light or solvent", "equation": "the surface + CH₂F₂(g) → CH₂F (on 1 O and 1 Zr) + F (on 2 Zr), with the surface's Zr87–O92 formed, and Zr85–O92 parted", "notation": "A star marks an atom that is bound to the rest of the solid, a dot a dangling bond, and (g) one molecule or atom in the gas.", "surface": "bare monoclinic ZrO₂(001).", "molecules": ["CH₂F₂, difluoromethane"], "series": [{"series": "A molecule breaks one of its bonds on a bare surface (the surface: bare monoclinic ZrO₂(001))", "what_changes": "the etchant", "here": "CH₂F₂"}, {"series": "A molecule breaks one of its bonds on a bare surface (the etchant: CH₂F₂)", "what_changes": "the surface and its site", "here": "bare monoclinic ZrO₂(001)"}], "method": {"slab": "The slab was cut from the bulk crystal, with 4 trilayers, of which the lowest is held. Its back is bare and relaxed. For this record DFT relaxed all but the 24 held atoms of the slab's 96 (Zr₃₂O₆₄), in a periodic cell of 10.26 by 10.46 Å at 90° (1.07 nm²) that is 25 Å high.", "dft": "Plane-wave PAW DFT, with a cutoff of 570 eV (around which the plane waves fade out), the Γ point alone, Gaussian smearing of 0.01 eV and a dipole correction. Each gas is one molecule in a box, at the same cutoff. Structures were converged on r²SCAN+rVV10's own forces, to 0.03 eV/Å unless a doubt says otherwise, by our optimiser, in which a learned potential only chooses the next point. Each energy is then a single point with a search for lower electronic states, magnetic ones included. The values in HSE06-D3(BJ), rev-vdW-DF2, RPBE and ωB97M-V are such single points on r²SCAN+rVV10's structures, and not those methods' own minima or saddles. RPBE has no dispersion term, so can put a state that dispersion binds, as it does a large adsorbed molecule, far too high.", "search": "Paths were searched with the potential PET-MAD (PET-MAD-S 1.6, learned from r²SCAN without spin), with D3(BJ) added. From 8 choices of reacting atoms it relaxed 144 poses with the bonds half made, tried to climb from 20 of them to saddles, and drove the bonds from 10 other starts, and found 19 paths, repeats included. 3 of the lowest paths were then tried in DFT. Each saddle has a negative curvature in DFT, and was followed down on both sides. A lower path, or another reaction altogether, may exist. Any barrier between the gas and the path's start wasn't searched for in DFT. Beside those counts, a second search from 40 new starts, with another learned potential, offered DFT no further path. The lowest product was sought from poses of the whole gas, and then by 651 relaxations in another learned potential, with the fragments set down at random sites or as in like cases' products. DFT relaxed 5 of the forms that those searches gave. The times that are listed leave out those searches' runs on the potentials. ", "zero_point_terms": "They are harmonic, from the vibrations of 13 atoms at and around the reacting bonds, with all the others held.", "warnings": "The optimiser's points go through the program's interface for dynamics, which can warn of a trajectory's energy whenever the search jumps to an unrelated structure. A real change of electronic state at a given structure shows against its single point, and is then listed as a doubt."}, "known_errors": ["This sort of step hasn't been checked against measurements. Where 17 saddles from the same search were set against experiments, mostly for small molecules on silicon and metals, r²SCAN+rVV10's energy from the gas was off by 0.38 eV on average (70% of their mean size), and too low in 16.", "In a random 44 steps with a whole barrier, a harder search from another seed moved that by a mean 0.04 eV (3%), and lowered no highest saddle by over 0.05 eV, but in two it found only a barrier 0.3 or 0.5 eV (5 or 48%) higher. Of eight with a partial or stray path, it lowered one by 1.05 eV (75% of those barriers' mean). Of 11 with no barrier, it gave a saddle in one. ", "Energies are electronic ones, extrapolated to no smearing, with no zero-point, thermal or entropy terms and no spin–orbit coupling. They hold for this slab and coverage, and the slab's size wasn't varied for this case.", "The usual search tries only some starts, at nearby pairs of sites, so for a dissociation it can miss a much easier route, such as an attack from another side or by a farther atom."], "doubts": ["Some of these results are doubtful; see the notes after them."], "reacting_bonds": {"mechanism_searched": "One C–F bond parts. The halves were drawn towards open atoms of the surface, but are free to end anywhere, or to part further.", "site_and_mechanism": "with F drawn to Zr and C to O", "bonds_to_break": ["F100–C97"], "pairs_that_the_search_drew_together": ["Zr85–F100", "O92–C97"]}, "outcome": "Two saddles were found on the path. By intermediate 1, before the gas splits, the slab's own bonds have changed (Zr87–O92 formed, and Zr85–O92 parted). That is one of the two moves that lead to a lower form of the slab, though in r²SCAN+rVV10 it costs 0.1 to 0.2 eV by itself. The highest saddle comes before the splitting's own, which lies at -0.35 eV in r²SCAN+rVV10. At saddle 2 O92–C97 is 2.01 Å and the angle O92–C97–F100 is 168°, so O92 attacks from behind the bond. ", "values": [{"quantity": "barrier", "definition": "The energy of saddle 2 less that of intermediate 1. It's the path's largest rise from a minimum to a later saddle. In intermediate 1 the slab's own bonds have already changed (Zr87–O92 formed, and Zr85–O92 parted), so this value leaves out the way there. The lowest state found without it lies at -0.76 eV in r²SCAN+rVV10, against -1.05 eV.", "eV": {"r²SCAN+rVV10": 0.7, "HSE06-D3(BJ)": 0.9, "rev-vdW-DF2": 0.73, "RPBE": 1.13, "ωB97M-V": 0.86}, "agreement": "The slab's 4 methods with dispersion span 0.20 eV, or 29% of r²SCAN+rVV10's value.", "zero_point_term_to_add_eV": {"r²SCAN+rVV10": -0.03}}, {"quantity": "saddle's energy from the gas", "definition": "The energy of saddle 1 less that of the reactants apart. It's negative where the saddle lies below the gas's level. Each method takes its own largest such value, among the sound states that it calculated, so in HSE06-D3(BJ), rev-vdW-DF2, RPBE and ωB97M-V it's from the reactants apart to saddle 2.", "eV": {"r²SCAN+rVV10": -0.25, "HSE06-D3(BJ)": -0.13, "rev-vdW-DF2": -0.08, "RPBE": 0.99, "ωB97M-V": -0.23}, "agreement": "The slab's 4 methods with dispersion agree on the sign, and span 0.17 eV, or 68% of r²SCAN+rVV10's value. RPBE, without dispersion, has the opposite sign to r²SCAN+rVV10.", "zero_point_term_to_add_eV": {"r²SCAN+rVV10": 0.02}}, {"quantity": "reverse barrier", "definition": "The energy of saddle 1 less that of the path's end. It's the largest such rise on the way back from the path's end. Each method takes its own largest such value, among the sound states that it calculated, so in HSE06-D3(BJ), rev-vdW-DF2, RPBE and ωB97M-V it's from the path's end to saddle 2.", "eV": {"r²SCAN+rVV10": 3.25, "HSE06-D3(BJ)": 3.27, "rev-vdW-DF2": 3.0, "RPBE": 3.06, "ωB97M-V": 3.35}, "agreement": "The slab's 4 methods with dispersion span 0.35 eV, or 11% of r²SCAN+rVV10's value.", "zero_point_term_to_add_eV": {"r²SCAN+rVV10": -0.03}}, {"quantity": "adsorption energy", "definition": "The energy of intermediate 1 less that of the reactants apart. It's negative where the gas binds, before it reacts. Only places near the reacting sites were searched. In intermediate 1 the slab's own bonds have already changed (Zr87–O92 formed, and Zr85–O92 parted), so this value includes that change. The lowest state found without it lies at -0.76 eV in r²SCAN+rVV10, against -1.05 eV.", "eV": {"r²SCAN+rVV10": -1.05, "HSE06-D3(BJ)": -1.03, "rev-vdW-DF2": -0.8, "RPBE": -0.14, "ωB97M-V": -1.09}, "agreement": "The slab's 4 methods with dispersion agree on the sign, and span 0.29 eV, or 28% of r²SCAN+rVV10's value. RPBE, without dispersion, has the same sign as r²SCAN+rVV10.", "zero_point_term_to_add_eV": {"r²SCAN+rVV10": 0.06}}, {"quantity": "reaction energy", "definition": "The energy of the path's end less that of the reactants apart. It's negative where the step releases energy. The product is the minimum in which this path ends, and may not be the lowest.", "eV": {"r²SCAN+rVV10": -3.5, "HSE06-D3(BJ)": -3.4, "rev-vdW-DF2": -3.07, "RPBE": -2.07, "ωB97M-V": -3.59}, "agreement": "The slab's 4 methods with dispersion agree on the sign, and span 0.52 eV, or 15% of r²SCAN+rVV10's value. RPBE, without dispersion, has the same sign as r²SCAN+rVV10.", "zero_point_term_to_add_eV": {"r²SCAN+rVV10": 0.05}}], "rate_constants": {"about": "log₁₀ of rates in s⁻¹ over one saddle at one site, by harmonic transition-state theory. Each takes its method's energies, and r²SCAN+rVV10's quantum vibrations of the atoms that the zero-point terms cover, with those under 50 cm⁻¹ raised to that. The spread is that of the methods with dispersion. It isn't the whole error, since tunnelling, other paths, anharmonic motion and the other atoms' entropy are left out. None is given where a barrier is too low for the theory, or from a molecule that the method binds by under 3kT. They haven't been checked against measurements, and aren't rates of growth or etching. The splitting's own saddle (saddle 2) can be slower to cross than the highest one, above all at high temperatures.", "tables": [{"of": "From the gas over saddle 1. It's for a free site and an ideal gas at 1 Torr, and holds while adsorbed molecules mostly desorb again. None is given where they would mostly fill the site. In HSE06-D3(BJ) and RPBE another of the path's rises is larger, so there the step can be slower than this.", "rates": [{"celsius": 250, "log10_per_second": {"r²SCAN+rVV10": 4.1, "HSE06-D3(BJ)": 3.4, "rev-vdW-DF2": 2.6, "RPBE": -2.2, "ωB97M-V": 4.2}, "spread_in_decades": 1.6}, {"celsius": 600, "log10_per_second": {"r²SCAN+rVV10": 3.6, "HSE06-D3(BJ)": 3.2, "rev-vdW-DF2": 2.7, "RPBE": -0.2, "ωB97M-V": 3.6}, "spread_in_decades": 0.9}]}, {"of": "From intermediate 1 over saddle 2. The molecule can desorb instead, so this doesn't rank gases by how readily they react.", "rates": [{"celsius": 25, "log10_per_second": {"r²SCAN+rVV10": 0.4, "HSE06-D3(BJ)": -3.0, "rev-vdW-DF2": 0.0, "RPBE": -6.8, "ωB97M-V": -2.2}, "spread_in_decades": 3.4}, {"celsius": 250, "log10_per_second": {"r²SCAN+rVV10": 5.3, "HSE06-D3(BJ)": 3.3, "rev-vdW-DF2": 5.0, "RPBE": null, "ωB97M-V": 3.8}, "spread_in_decades": 2.0}, {"celsius": 600, "log10_per_second": {"r²SCAN+rVV10": 7.9, "HSE06-D3(BJ)": 6.7, "rev-vdW-DF2": 7.8, "RPBE": null, "ωB97M-V": 7.0}, "spread_in_decades": 1.2}]}, {"of": "Backwards from the path's end over saddle 1. In HSE06-D3(BJ) and RPBE another of the path's rises is larger, so there the step can be slower than this.", "rates": [{"celsius": 25, "log10_per_second": {"r²SCAN+rVV10": -40.6, "HSE06-D3(BJ)": -40.2, "rev-vdW-DF2": -36.0, "RPBE": -27.4, "ωB97M-V": -42.0}, "spread_in_decades": 6.0}, {"celsius": 250, "log10_per_second": {"r²SCAN+rVV10": -16.9, "HSE06-D3(BJ)": -16.7, "rev-vdW-DF2": -14.3, "RPBE": -9.4, "ωB97M-V": -17.7}, "spread_in_decades": 3.4}, {"celsius": 600, "log10_per_second": {"r²SCAN+rVV10": -4.3, "HSE06-D3(BJ)": -4.2, "rev-vdW-DF2": -2.8, "RPBE": 0.2, "ωB97M-V": -4.8}, "spread_in_decades": 2.0}]}]}, "notes": ["A separate search over sites and conformers found no product of this equation alone that lies more than 0.1 eV below this path's."], "states": {"about": "All of these are r²SCAN+rVV10's, unless a key names another method. An atom's number is its place in the cell, and a bonded neighbour is any atom within about 1.3 times the sum of the covalent radii, which at a saddle can be a mere contact. Energies count from the surface before the step, with any arriving gas far away. An imaginary wavenumber is from DFT's curvature along a direction that the optimiser's model gave, so its size is a lower limit. Stiff vibrations are the harmonic ones above 1300 cm⁻¹, of the atoms around the reacting bonds alone. A slab's gap and edges are those of the whole thin slab at its k-points, surface states and underside included, so they aren't the material's own. Where a molecule has no bound empty level, its LUMO is a state of its box. The dipole is the whole cell's, and is positive where its positive end is on top.", "in_order": [{"state": "the surface before the step", "is": "a minimum", "bonded_neighbours_Å": {"Zr85": "O77 1.97, O93 1.99, O74 2.07, O92 2.10, O69 2.29", "O92": "Zr84 1.99, Zr85 2.10"}, "bader_charges_e": {"Zr85": 2.61, "O92": -1.3}, "gap_eV": {"r²SCAN+rVV10": 3.98, "HSE06-D3(BJ)": 5.06}, "band_edges_from_the_vacuum_eV": {"r²SCAN+rVV10": {"highest_filled": -7.34, "lowest_empty": -3.36}, "HSE06-D3(BJ)": {"highest_filled": -8.04, "lowest_empty": -2.98}}, "dipole_e_Å": 0.0}, {"state": "the arriving gas", "is": "a molecule of CH₂F₂", "lengths_Å": {"F100–C97": 1.36}, "stiff_vibrations_per_cm": [1451, 1527, 3032, 3103], "bonded_neighbours_Å": {"C97": "H99 1.09, H98 1.09, F100 1.36, F101 1.36", "F100": "C97 1.36"}, "bader_charges_e": {"C97": 1.25, "F100": -0.67}, "homo_lumo_gap_eV": {"r²SCAN+rVV10": 8.46, "HSE06-D3(BJ)": 9.2}}, {"state": "the path's start", "is": "a minimum", "energy_eV": -0.76, "lengths_Å": {"F100–C97": 1.34, "Zr85–F100": 3.85, "O92–C97": 3.04}, "stiff_vibrations_per_cm": [1420, 1482, 3104, 3203], "bonded_neighbours_Å": {"Zr85": "O77 1.98, O93 2.00, O74 2.08, O92 2.15, O69 2.28, F101 2.42", "O92": "Zr84 1.99, Zr85 2.15", "C97": "H99 1.09, H98 1.09, F100 1.34, F101 1.43", "F100": "C97 1.34"}, "bader_charges_e": {"Zr85": 2.64, "O92": -1.3, "C97": 1.15, "F100": -0.67, "sum over the atoms from the gas": -0.01}, "gap_eV": {"r²SCAN+rVV10": 3.99, "HSE06-D3(BJ)": 5.07}, "dipole_e_Å": 0.25, "other_bonds_since_the_reactants": "Zr82–F101 and Zr85–F101 formed"}, {"state": "saddle 1", "is": "a saddle", "energy_eV": -0.25, "lengths_Å": {"F100–C97": 1.34, "Zr85–F100": 3.4, "O92–C97": 2.96}, "imaginary_wavenumber_per_cm": 136, "stiff_vibrations_per_cm": [1433, 1488, 3081, 3185], "bonded_neighbours_Å": {"Zr85": "O93 1.93, O77 1.95, O74 2.05, O69 2.20, F101 2.32", "O92": "Zr84 1.91", "C97": "H99 1.09, H98 1.09, F100 1.34, F101 1.43", "F100": "C97 1.34"}, "bader_charges_e": {"Zr85": 2.61, "O92": -1.29, "C97": 1.13, "F100": -0.67, "sum over the atoms from the gas": 0.0}, "gap_eV": {"r²SCAN+rVV10": 3.97, "HSE06-D3(BJ)": 5.04}, "dipole_e_Å": 0.38, "other_bonds_since_the_reactants": "Zr85–F101 formed, and Zr85–O92 parted"}, {"state": "intermediate 1", "is": "a minimum", "energy_eV": -1.05, "lengths_Å": {"F100–C97": 1.35, "Zr85–F100": 2.99, "O92–C97": 2.94}, "stiff_vibrations_per_cm": [1410, 1508, 3078, 3194], "bonded_neighbours_Å": {"Zr85": "O93 1.91, O77 1.95, O74 2.03, O69 2.09, F101 2.31", "O92": "Zr84 1.95, Zr87 2.05", "C97": "H98 1.09, H99 1.09, F100 1.35, F101 1.44", "F100": "C97 1.35"}, "bader_charges_e": {"Zr85": 2.58, "O92": -1.26, "C97": 1.07, "F100": -0.68, "sum over the atoms from the gas": 0.0}, "gap_eV": {"r²SCAN+rVV10": 3.96, "HSE06-D3(BJ)": 5.03}, "dipole_e_Å": 0.35, "other_bonds_since_the_reactants": "Zr85–F101 and Zr87–O92 formed, and Zr85–O92 parted"}, {"state": "saddle 2", "is": "a saddle", "energy_eV": -0.35, "lengths_Å": {"F100–C97": 1.69, "Zr85–F100": 2.19, "O92–C97": 2.01}, "imaginary_wavenumber_per_cm": 556, "stiff_vibrations_per_cm": [1462, 3083, 3313], "bonded_neighbours_Å": {"Zr85": "O93 1.91, O77 1.97, O74 2.07, O69 2.15, F100 2.19, F101 2.53", "O92": "Zr84 2.03, Zr87 2.08", "C97": "H98 1.08, H99 1.08, F101 1.39, F100 1.69", "F100": "C97 1.69, Zr85 2.19"}, "bader_charges_e": {"Zr85": 2.62, "O92": -1.2, "C97": 0.81, "F100": -0.64, "sum over the atoms from the gas": -0.15}, "gap_eV": {"r²SCAN+rVV10": 3.98, "HSE06-D3(BJ)": 5.06}, "dipole_e_Å": 0.05, "other_bonds_since_the_reactants": "Zr84–F101, Zr85–F101 and Zr87–O92 formed, and Zr85–O92 parted"}, {"state": "the path's end", "is": "a minimum", "energy_eV": -3.5, "lengths_Å": {"F100–C97": 3.74, "Zr85–F100": 2.09, "O92–C97": 1.32}, "stiff_vibrations_per_cm": [1393, 1522, 3047, 3144], "bonded_neighbours_Å": {"Zr85": "O93 1.92, O77 2.02, O74 2.13, O69 2.18, F100 2.09, F101 2.23", "O92": "C97 1.32, Zr84 2.17, Zr87 2.38", "C97": "H99 1.09, H98 1.09, O92 1.32, F101 1.53", "F100": "Zr85 2.09, Zr82 2.20"}, "bader_charges_e": {"Zr85": 2.66, "O92": -1.32, "C97": 1.09, "F100": -0.77, "sum over the atoms from the gas": -0.19}, "gap_eV": {"r²SCAN+rVV10": 3.94, "HSE06-D3(BJ)": 5.02}, "dipole_e_Å": 0.14, "other_bonds_since_the_reactants": "Zr82–F100, Zr85–F101 and Zr87–O92 formed, and Zr85–O92 parted"}]}, "structures": {"about": "Positions in Å of the reacting groups and the atoms that hold them, with the vacuum along +z. The minima and saddles are r²SCAN+rVV10's. The slab is periodic in its plane, so two bonded atoms may be printed a cell apart.", "the path's start": "O69 2.93 1.23 13.38; O74 3.20 -1.30 13.99; O77 5.32 1.51 14.32; Zr82 1.64 -2.40 14.92; Zr84 6.78 -2.42 14.87; Zr85 4.03 0.24 15.12; Zr87 -1.09 0.25 15.08; O92 5.63 -1.06 15.72; O93 2.82 1.58 15.97; C97 3.68 -1.81 17.93; H98 2.93 -2.47 18.34; H99 4.55 -2.28 17.48; F100 4.04 -0.87 18.81; F101 3.02 -1.11 16.86", "saddle 1": "O69 2.91 1.26 13.41; O74 3.21 -1.25 14.10; O77 5.28 1.59 14.35; Zr82 1.57 -2.34 14.93; Zr84 6.96 -2.51 14.81; Zr85 3.96 0.36 15.11; Zr87 -1.31 0.25 15.12; O92 6.41 -0.94 15.74; O93 2.75 1.57 16.00; C97 4.64 -0.96 18.12; H98 4.09 -1.44 18.92; H99 5.55 -1.44 17.77; F100 4.87 0.33 18.38; F101 3.75 -0.98 16.99", "saddle 2": "O69 2.78 1.36 13.42; O74 3.20 -1.17 14.08; O77 5.16 1.53 14.46; Zr82 1.66 -2.41 14.85; Zr84 7.19 -2.63 14.79; Zr85 3.65 0.52 15.19; Zr87 -1.24 0.11 15.16; O92 7.70 -1.18 16.11; O93 2.48 1.74 16.08; C97 5.97 -0.50 16.87; H98 6.09 -1.06 17.78; H99 6.47 0.43 16.63; F100 4.47 0.22 17.20; F101 5.37 -1.22 15.84", "the path's end": "O69 2.78 1.32 13.42; O74 3.22 -1.21 13.86; O77 5.20 1.53 14.38; Zr82 1.69 -2.30 14.97; Zr84 7.16 -2.76 14.72; Zr85 3.71 0.40 15.16; Zr87 -1.24 0.20 15.09; O92 7.29 -1.09 16.10; O93 2.64 1.72 16.05; C97 6.58 -0.72 17.15; H98 6.13 -1.53 17.72; H99 7.03 0.07 17.74; F100 2.95 -1.14 16.35; F101 5.33 0.01 16.65"}, "notes_on_the_results": {"doubts": ["At saddle 1 none of the step's own bonds is clearly forming or breaking: each is either well beyond a bond's length or little changed by the unstable mode, in which O92 moves most. So it's either a very loose saddle or that of another motion on the way, such as a group's turning. Values that rest on it are this path's, and a better path may lie lower."]}, "run_times": ["search for the step's paths with the learned potential PET-MAD and D3(BJ) (101 atoms): 2,393 s on 16 vCPUs (AMD EPYC).", "starts for a second search with the learned potential PET-MAD and D3(BJ) (101 atoms): 264 s on 8 vCPUs (Intel Xeon).", "searches for saddles and their ends with a learned potential, and not DFT (101 atoms): 61 s on one shared H100.", "r²SCAN+rVV10 relaxation, with the learned potential PET-MAD choosing the steps, 10 runs (96 to 101 atoms): 35 to 123 s each on 16 vCPUs (AMD EPYC, AMD EPYC 9755, Intel Xeon, Intel Xeon 6975P-C).", "r²SCAN+rVV10 single point, with a search for lower electronic states, 18 runs (96 to 101 atoms): 56 to 192 s each on 16 vCPUs (AMD EPYC, AMD EPYC 9755, Intel Xeon, Intel Xeon 6975P-C).", "r²SCAN+rVV10 relaxation of a molecule in the DFT code, with the learned potential PET-MAD choosing the steps (5 atoms): 29 s on 8 vCPUs (AMD EPYC).", "r²SCAN+rVV10 single point of a molecule in the DFT code, with a search for lower electronic states (5 atoms): 26 s on 8 vCPUs (AMD EPYC).", "r²SCAN+rVV10 search for saddles and their ends in the DFT code, with the learned potential PET-MAD choosing the steps (101 atoms): 1,280 s on 16 vCPUs (Intel Xeon).", "rev-vdW-DF2 single point, with a search for lower electronic states, 2 runs (96 to 101 atoms): 56 to 116 s each on 16 vCPUs (Intel Xeon, Intel Xeon 6975P-C).", "RPBE single point, with a search for lower electronic states, 2 runs (96 to 101 atoms): 31 to 47 s each on 16 vCPUs (AMD EPYC, Intel Xeon 6975P-C).", "HSE06-D3(BJ) single point, with a search for lower electronic states (101 atoms): 16 s on one H100.", "ωB97M-V single point, with a search for lower electronic states (101 atoms): 39 s on one H100.", "rev-vdW-DF2 single point of a molecule in the DFT code, with a search for lower electronic states (5 atoms): 11 s on 8 vCPUs (AMD EPYC).", "RPBE single point of a molecule in the DFT code, with a search for lower electronic states (5 atoms): 7 s on 8 vCPUs (AMD EPYC).", "HSE06-D3(BJ) single point of a molecule in the DFT code, with a search for lower electronic states (5 atoms): 12 s on 8 vCPUs (AMD EPYC).", "ωB97M-V single point of a molecule in the DFT code, with a search for lower electronic states (5 atoms): 35 s on 8 vCPUs (AMD EPYC).", "HSE06-D3(BJ) single point, with a search for lower electronic states (96 atoms): 243 s on 16 vCPUs (AMD EPYC).", "ωB97M-V single point, with a search for lower electronic states (96 atoms): 2,572 s on 16 vCPUs (Intel Xeon).", "rev-vdW-DF2 single points on 3 structures in the DFT code, with a search for lower electronic states (101 atoms): 393 s on 16 vCPUs (Intel Xeon).", "RPBE single points on 3 structures in the DFT code, with a search for lower electronic states (101 atoms): 101 s on 16 vCPUs (AMD EPYC).", "HSE06-D3(BJ) single points on 3 structures in the DFT code, with a search for lower electronic states (101 atoms): 1,786 s on 16 vCPUs (Intel Xeon).", "ωB97M-V single points on 3 structures in the DFT code, with a search for lower electronic states (101 atoms): 3,195 s on 16 vCPUs (AMD EPYC).", "r²SCAN+rVV10 force constants by finite differences in the DFT code, 10 runs (96 to 101 atoms): 573 to 1,656 s each on 16 vCPUs (AMD EPYC 9755, Intel Xeon, Intel Xeon 6975P-C).", "r²SCAN+rVV10 force constants by finite differences in the DFT code (5 atoms): 101 s on 8 vCPUs (AMD EPYC).", "r²SCAN+rVV10 search for a saddle and its ends in the DFT code, with the learned potential PET-MAD choosing the steps, 2 runs (101 atoms): 351 to 447 s each on 16 vCPUs (Intel Xeon 6975P-C).", "r²SCAN+rVV10 chain of points between two minima in the DFT code, with the learned potential PET-MAD choosing the steps, 2 runs (101 atoms): 239 to 1,413 s each on 16 vCPUs (Intel Xeon 6975P-C).", "rev-vdW-DF2 single points on 5 structures in the DFT code, with a search for lower electronic states (101 atoms): 492 s on 16 vCPUs (AMD EPYC 9755).", "RPBE single points on 5 structures in the DFT code, with a search for lower electronic states (101 atoms): 206 s on 16 vCPUs (Intel Xeon 6975P-C).", "HSE06-D3(BJ) single points on 5 structures in the DFT code, with a search for lower electronic states (101 atoms): 73 s on one H100.", "ωB97M-V single points on 5 structures in the DFT code, with a search for lower electronic states (101 atoms): 181 s on one H100."]}